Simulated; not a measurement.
{"formula": "BaCO3", "space_group": "Pnma", "property": "point defect", "of": {"defect": "Y on Ba's site"}, "method": {"name": "HSE06 supercell at one k-point, with the atoms held where r²SCAN left them after a search in PBEsol, and corrected for its size", "program": "VASP 6.6.1, with our DFT code for the band gap and the permittivities, and pydefect 0.10.1 for the correction", "known_error": "Twenty donors' levels were 0.13 eV from measured ones on average, but the eight deeper than 0.1 eV were 0.3 off and the worst 1.2."}, "notes": ["Charges from +1 to −1 were calculated, in a supercell of 80 atoms whose images lie 11.0 Å apart. There, at one mean-value k-point, away from Γ, VASP relaxed twelve defect structures with PBEsol, and then, with r²SCAN, the best at each charge that the defect held. A relaxation stops, often at its first step in the second functional, once it is predicted to gain under 4 meV more in the first or 8 meV in the second, and that gain is counted. One that runs out of steps may have up to 50 meV left. The size correction (after Kumagai and Oba) uses a static permittivity of 6.9 to 7.8 by axis.", "This Y has its usual valence at a charge of +1, so at −1 the last electrons may be trapped on the host's atoms beside it. Only the nearest neighbours are listed, so longer bonds may be left out.", "The remaining notes are on the crystal's structure and ground state.", "The gap in r²SCAN is typically 20 to 30% too narrow, by our tests."], "caution": "Some of these results are doubtful; see the notes after them.", "values": {"host_band_gap_eV": 6.27, "stable_charges": [1, -1], "transition_levels": [{"charges": "+1/-1", "above_valence_band_eV": 4.78, "below_conduction_band_eV": 1.49}]}, "structure": {"cell": {"a": 6.396, "b": 5.332, "c": 8.948}, "sites": [["Ba", "4c", 0.2458, 0.25, 0.0838], ["C", "4c", 0.0823, 0.25, 0.7441], ["O", "4c", 0.0892, 0.25, 0.6001], ["O", "8d", 0.0825, 0.0406, 0.8163]], "relaxed_in": "r²SCAN", "starting_structure": "a measured one from the Crystallography Open Database"}, "ground_state": {"method": "r²SCAN", "program": "our DFT code", "energy_above_hull_meV_per_atom": 0, "magnetic_order": "none"}, "notes_on_the_results": {"notes": ["VASP then ran HSE06 on three of the defect's structures and on the perfect cell, with the atoms held. Those are the states that were stable in r²SCAN or might become so, and the hybrid hasn't tested any other charge. The valence-band top is the perfect cell's highest level, moved by r²SCAN's step from its k-point to the true top, and the gap of 6.3 eV is HSE06's by our DFT code.", "As the Fermi level rises through the gap, the defect's charge goes from +1 to −1. (+1/−1) lies 4.78 eV above the valence-band top and 1.49 eV below the conduction-band bottom. It takes more than one electron at once (negative U), and there the charge 0 lies 0.80 eV higher.", "Counting from the valence-band top, the study from r²SCAN's energies, in the same gap, has (+1/0) at 4.50 eV; (0/−1) unsettled at 4.91 eV. That study's energy at a charge of 0 isn't plain r²SCAN's, whose self-interaction tends to spread a carrier. The trapped electron's energy is taken from its orbital, as calculated in the same structure without that carrier. Not all of that study's levels are settled.", "At a charge of +1, it has 9 O at 2.41 to 2.61 Å and 3 C at 2.91 to 2.97 Å, where Ba had 9 O at 2.74 to 2.87 Å and 3 C at 3.22 Å. At a charge of −1, it has 8 O at 2.22 to 2.78 Å and 3 C at 2.71 to 3.20 Å, where Ba had 9 O at 2.74 to 2.87 Å and 3 C at 3.22 Å (of which 1 O is now 3.09 Å away), and 2 C atoms have moved 0.8 Å off their sites.", "With self-interaction taken out, the study in r²SCAN traps an electron 1.78 eV from the conduction-band bottom, at a charge of 0. Methods can differ by half an eV or more on such a carrier, even on one structure.", "HSE06 often makes so wide a gap too narrow, by a few tenths of an eV or, in the widest, by over 2 eV, so levels may lie further from one edge or both than is given, and one just inside the true gap may be missed."]}, "run_times": {"this_property": ["Our DFT code, r²SCAN single point (20 atoms, 36 k-points): 11 s on 4 vCPUs (AMD EPYC).", "Our DFT code, HSE06 single point (20 atoms, 24 k-points): 39 s on 16 vCPUs (AMD EPYC).", "Our DFT code, r²SCAN single point with band energies (20 atoms, 90 k-points, bands at 4 k-points): 13 s on 4 vCPUs (AMD EPYC).", "Our DFT code, r²SCAN DFPT Γ-point phonons, permittivity and Born charges with their ground state (20 atoms, 36 k-points, further k-points of its own for the field's response): 31 s on 16 vCPUs (AMD EPYC).", "pydefect, finite-size charge corrections, 22 runs: 2 to 5 s each on 4 vCPUs, summing to 60 s.", "Its runs, timed or not, include those on the perfect crystal, and the semilocal search for the defect's structures."]}}